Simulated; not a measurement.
{"formula": "Sn(IO3)4", "space_group": "P-1", "property": "point defect", "of": {"defect": "Nb on Sn's site"}, "method": {"name": "HSE06 supercell at one k-point, with the atoms held where r²SCAN+rVV10 left them after a search in PBEsol, and corrected for its size", "program": "VASP 6.6.1, with our DFT code for the band gap and the permittivities, and pydefect 0.10.1 for the correction"}, "notes": ["Charges from +1 to −3 were calculated, in a supercell of 68 atoms whose images lie 10.3 Å apart. There, at one mean-value k-point, away from Γ, VASP relaxed 24 defect structures with PBEsol, and then, with r²SCAN+rVV10, the best at each charge that the defect held. A relaxation stops, often at its first step in the second functional, once it is predicted to gain under 4 meV more in the first or 8 meV in the second, and that gain is counted. One that runs out of steps may have up to 50 meV left. The size correction (after Kumagai and Oba) uses a static permittivity of 8.3 to 13.5 by axis.", "Where Nb has a partly filled d or f shell, its levels are less sure, since its structures and spins come from semilocal functionals, and a hybrid too can misplace such a shell.", "Each charge's spin was chosen at a k-point that splits degenerate levels, and in PBEsol unless another came close there, so a higher one may be the true one. Only the nearest neighbours are listed, so longer bonds may be left out.", "The remaining notes are on the crystal's structure and ground state.", "The gap in r²SCAN+rVV10 is typically 20 to 30% too narrow, by our tests."], "caution": "Some of these results are doubtful; see the notes after them.", "structure": {"cell": {"a": 5.054, "b": 6.196, "c": 8.338, "alpha": 88.43, "beta": 88.81, "gamma": 89.26}, "sites": [["Sn", "1a", 0, 0, 0], ["I", "2i", 0.0142, 0.2946, 0.6544], ["I", "2i", 0.4969, 0.2293, 0.2598], ["O", "2i", 0.1435, 0.2515, 0.8605], ["O", "2i", 0.1585, 0.563, 0.6209], ["O", "2i", 0.2143, 0.0563, 0.2], ["O", "2i", 0.2672, 0.1377, 0.5533], ["O", "2i", 0.3057, 0.7996, 0.9261], ["O", "2i", 0.3479, 0.4818, 0.2094]], "relaxed_in": "r²SCAN+rVV10", "starting_structure": "a measured one from the Crystallography Open Database"}, "values": {"host_band_gap_eV": 4.21, "stable_charges": [1, 0, -3], "further_charges_may_be_stable": true, "transition_levels": [{"charges": "+1/0", "above_valence_band_eV": 2.88, "below_conduction_band_eV": 1.33}, {"charges": "0/-3", "above_valence_band_eV": 3.08, "below_conduction_band_eV": 1.13}]}, "ground_state": {"method": "r²SCAN+rVV10", "program": "our DFT code", "energy_above_hull_meV_per_atom": 4, "magnetic_order": "none"}, "notes_on_the_results": {"notes": ["VASP then ran HSE06 on five of the defect's structures and on the perfect cell, with the atoms held. Those are the states that were stable in r²SCAN or might become so, with any other spin that lay lowest in PBEsol but that neither of the two could hold, and the hybrid hasn't tested any other charge. The valence-band top is the perfect cell's highest level, moved by r²SCAN's step from its k-point to the true top, and the gap of 4.2 eV is HSE06's by our DFT code. These values leave out spin–orbit coupling, which narrows the ground state's gap by 0.04 eV.", "As the Fermi level rises through the gap, the defect's charge goes from +1 to 0, then −3. (+1/0) lies 2.88 eV above the valence-band top and 1.33 eV below the conduction-band bottom. (0/−3) lies 3.08 eV above the valence-band top and 1.13 eV below the conduction-band bottom. It takes more than one electron at once (negative U), and there the charge −1 lies 0.08 eV higher and −2 lies 0.39 eV higher.", "Counting from the valence-band top, the study from r²SCAN+rVV10's energies, in the same gap, has (+1/−1) at 2.89 eV; (−1/−3) at 3.09 eV.", "At a charge of +1, it has 6 O at 1.98 to 2.02 Å, where Sn had 6 O at 2.05 Å. At a charge of 0, with one unpaired electron and 81% of the atoms' spin on one Nb, it has 6 O at 2.03 to 2.07 Å, where Sn had 6 O at 2.05 Å. At a charge of −3, it has 6 O at 1.76 to 2.22 Å, where Sn had 6 O at 2.05 Å, and lies 0.3 Å off the site, and 2 O atoms have moved 1.9 to 2.2 Å off their sites.", "At a charge of −2, HSE06 leaves a force of 1.2 eV/Å, net of any in the perfect cell, on an atom of a localised state that misses being stable by 0.39 eV, so that state might gain up to some tenths of an eV by relaxing.", "HSE06 often makes so wide a gap too narrow, by a few tenths of an eV or, in the widest, by over 2 eV, so levels may lie further from one edge or both than is given, and one just inside the true gap may be missed."], "on_the_method": {"known_error": "Twenty donors' levels were 0.13 eV from measured ones on average, but the eight deeper than 0.1 eV were 0.3 off and the worst 1.2."}}, "run_times": {"this_property": ["Our DFT code, r²SCAN single point (17 atoms, 36 k-points): 15 s on 4 vCPUs (AMD EPYC).", "Our DFT code, r²SCAN single point (17 atoms, 144 k-points): 12 s on 16 vCPUs (AMD EPYC).", "Our DFT code, r²SCAN single point with band energies, 3 runs (17 atoms, 36 k-points): from 8 s (bands at 30 k-points) to 17 s (bands at 131 k-points) on 16 vCPUs (AMD EPYC), summing to 35 s.", "Our DFT code, HSE06 single point with band energies (17 atoms, 24 k-points, bands at 5 k-points): 77 s on 16 vCPUs (AMD EPYC).", "Our DFT code, r²SCAN single point with band energies (17 atoms, 72 k-points, bands at 4 k-points): 8 s on 16 vCPUs (AMD EPYC).", "Our DFT code, r²SCAN DFPT Γ-point phonons, permittivity and Born charges with their ground state (17 atoms, 36 k-points, further k-points of its own for the field's response): 36 s on 16 vCPUs (AMD EPYC).", "pydefect, finite-size charge corrections, 29 runs: 2 to 4 s each on 4 vCPUs, summing to 64 s.", "Its runs, timed or not, include those on the perfect crystal, and the semilocal search for the defect's structures."]}}